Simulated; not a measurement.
{"formula": "Cd2PbSiAs4", "space_group": "I-4", "property": "refractive index and optical absorption", "method": {"name": "r²SCAN with spin–orbit coupling, by independent particles, with the shift that would give HSE06's gap without the coupling, and without excitons, local fields or phonons", "program": "dft"}, "notes": ["Optical spectrum by independent particles, in the DFT code with r²SCAN and spin–orbit coupling, on the structure that r²SCAN+rVV10 relaxed, without excitons, local fields or phonons. Each transition is smeared by 0.1 eV, which limits how well an onset is placed.", "The remaining notes are on the crystal's structure and ground state.", "Without spin–orbit coupling, the gap in r²SCAN+rVV10 of a compound of Pb, Bi or Po can be far wider than the real one, as it is in PbTe and Bi₂Te₃.", "With spin–orbit coupling a gap in r²SCAN+rVV10 is usually too narrow, so it needn't be nearer the real one than the gap without."], "caution": "Some of these results are doubtful; see the notes after them.", "values": {"refractive_index_at_589_nm": null, "onset_of_direct_absorption_at_1_per_μm_eV": null}, "structure": {"cell": {"a": 6.029, "c": 11.663}, "sites": [["Cd", "2a", 0, 0, 0], ["Cd", "2c", 0, 0.5, 0.25], ["Pb", "2b", 0, 0, 0.5], ["Si", "2d", 0, 0.5, 0.75], ["As", "8g", 0.2231, 0.2655, 0.8636]], "relaxed_in": "r²SCAN+rVV10", "starting_structure": "a calculated one from the Open Quantum Materials Database"}, "ground_state": {"method": "r²SCAN+rVV10", "program": "dft", "energy_above_hull_meV_per_atom": 56, "magnetic_order": "none"}, "notes_on_the_results": {"notes": ["Since the unshifted direct gap with the coupling is so narrow, none of the figures in these notes is given as a value.", "Every transition is moved up by 0.30 eV, which without the coupling would make the least direct gap 0.43 eV, as in HSE06. The coupling narrows r²SCAN's least direct gap by 0.10 eV, to 0.02 eV, which the shift makes 0.33 eV. It narrows r²SCAN's band gap by 0.10 eV, and the same change turns the 0.43 eV in HSE06 into 0.33 eV.", "Averaged over polarisations, absorption reaches 1 per μm (10⁴ cm⁻¹) at 0.33 eV, which is at the band gap of 0.33 eV, and 10 per μm at 0.33 eV. At 589 nm (2.10 eV) it is 56 per μm.", "Up to 7 eV, the mean ε₂, smoothed by 0.1 eV, has peaks of 18 at 1.9 eV and 13 at 4.3 eV.", "With the ions held, the mean permittivity is 137.96 in the static limit, for a long-wave index of 11.75 and a birefringence of 7.274. At 589 nm the mean refractive index is 2.78 (2.78 across c and 2.83 along c), with a birefringence of 0.048. That photon's energy lies above the direct gap, so the index there is the real part of a complex one, and can change fast with the wavelength. The mean index doesn't rise from 656 nm to 486, where it is 3.80 and 3.03, so it has no Abbe number.", "Sunlight (AM1.5G) offers 68.5 mA/cm² above the band gap of 0.33 eV, of which a film 500 nm thick on a mirror, with no reflection at its front, absorbs 68.5. With only the radiative loss of a perfect absorber with that gap, the film's efficiency would be 6.2%.", "Without the coupling, by the same functional and shift, absorption would reach 1 per μm at 0.43 eV, which is at its band gap of 0.43 eV; at 589 nm the absorption would be 50 per μm and the index 2.74; the film's efficiency would be 10.2%.", "The shift exceeds the unshifted direct gap with the coupling, so the strength of the absorption near the edge is uncertain. With the coupling the unshifted direct gap is under 0.15 eV. In this sum one k-point at so narrow a gap stands for its whole cell of the mesh, or is missed, so the absorption near the edge and the permittivity can be out several times over."], "on_the_method": {"known_error": "Our tests don't cover a spectrum that fails its checks."}}, "run_times": {"this_property": ["r²SCAN single point, 2 runs (8 atoms): 9 s (4×4×4 k-mesh) and 13 s (200 k-points) on 4 vCPUs (Intel Xeon).", "r²SCAN single point with band energies, 3 runs (8 atoms, 5×5×5 k-mesh): from 14 s (bands at 3 k-points) to 27 s (bands at 97 k-points) on 4 vCPUs (Intel Xeon), summing to 56 s.", "HSE06 single point with band energies, 2 runs (8 atoms, 75 k-points): 21 s (bands at 3 k-points) and 26 s (bands at 4 k-points) on 16 vCPUs (Intel Xeon).", "r²SCAN+SOC single point with band energies (8 atoms, 75 k-points, with a search for the band edges over many further k-points): 17 s on 16 vCPUs (Intel Xeon).", "r²SCAN+SOC ground state and band symmetries (8 atoms, 4×4×4 k-mesh): 43 s on 16 vCPUs (Intel Xeon).", "r²SCAN+SOC single point with independent-particle optics (8 atoms, 128 k-points, 3,456-point k-mesh for the optics, 196 bands): 8.1 min on 16 vCPUs (Intel Xeon).", "r²SCAN single point with independent-particle optics (8 atoms, 128 k-points, 3,456-point k-mesh for the optics, 98 bands): 89 s on 16 vCPUs (Intel Xeon).", "r²SCAN single point with independent-particle optics (8 atoms, 144 k-points, 36-point k-mesh for the optics, 98 bands, k·p interpolation between the k-points): 66 s on 4 vCPUs (Intel Xeon).", "Together these used 3.2 vCPU-hours."]}}